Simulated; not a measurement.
{"film": "amorphous In–Ga–Zn oxide (In:Ga:Zn = 1:3:6)", "defect": "one H in an oxygen vacancy", "method": "Plane-wave PAW DFT in VASP 6.6.1, with the potentials In_d, Ga_d_GW, Zn, O and H, at 450 eV, in a periodic amorphous cell of about 72 metal atoms, made self-consistent at the one k-point (¼, ¼, ¼). Each run begins with a rough one in PBEsol, which in a charged cell gives a BRMIX warning, as it starts from neutral atoms. Every run is a single point at a structure that r²SCAN relaxed in our DFT code, in a cell that a learned potential had quenched. A defect's structure is a minimum from a search about one site. It needn't be the lowest there, nor its charge the stable one. The cell has one defect for about 100 O, and a uniform background cancels any charge. Its O are matched to the perfect film's by the least movement, which also names any vacant site, and a distance from the defect is from the nearest of that site and its H. r²SCAN and LAK are meta-GGAs, and HSE06 is a screened hybrid. A quadrupole coupling, as NMR sees it, is C_Q = eQV_zz/h, where V_zz is the largest principal value in size of the electric field gradient at the nucleus, with the atoms at rest and no spin. η is that tensor's asymmetry, from 0 to 1, and near 1 the sign of C_Q means little. Q is 2.85783 for ²H, −25.58 for ¹⁷O, 772 for ¹¹⁵In, 107 for ⁷¹Ga and 122 for ⁶⁷Zn, in mb (Pyykkö, Mol. Phys. 116, 1328, 2018), the last good to 8%. The cores are frozen, so their polarisation is left out. The atoms described are any H, any hydroxyl's O, the nearest metal to any H on metal and, where electrons are trapped, the nearby metal or pair of metals whose spheres gain most s electrons in r²SCAN. Beside an H, those must also match the metals that hold the electrons in our DFT code. If that leaves no O or no metal, the most changed one is added, which is that within 4 Å whose 1s level the defect moves most, up or down. In, Ga and Zn count as bonded to O within 2.65, 2.35 and 2.5 Å, and to H within 2.45, 2.2 and 2.25, and H to O within 1.3.", "film's_making": "The film is modelled by 8 cubic, periodic and stoichiometric cells of 154 atoms, with no surface and no hydrogen of their own. A learned potential cooled each from a melt, at 10 K/ps from 1,900 to 700 K, at no pressure. r²SCAN relaxed the cells to zero pressure, though a cube keeps a shear stress of about 1 GPa, and aged them: it put a vacancy (neutral, and +2) or a proton at each O, or a hydride beside each metal atom, relaxed, undid that and relaxed again, and kept any form that was over 0.04 eV lower with no O–O or metal–metal bond. A wider search can still find lower ones. A sputtered or ALD film isn't made so, and its structure may differ.", "known_errors": "Against PySCF's r²SCAN with all electrons in 11 small molecules, the gradients at In, Ga and Zn were on average 10 to 12% too small with the usual potentials, and 2 to 4% with semicore ones, which free the next s and p shells. With either they were about 4% too small at O, and 3% too large at H. In four cells of amorphous InGaZnO₄, semicore potentials raised In's by 10%, Ga's by 9% and Zn's by 4%. No value here is corrected for that. In five defects' cells with the usual potentials, a cutoff of 600 eV or four k-points moved an element's in r²SCAN by under 1% on average. No larger cell was tried, and no second code has repeated a film.", "lab_check": "Against seven measured couplings of Zn, Ga and O in crystalline oxides and hydroxides, r²SCAN's median miss was 20%, which misses our bar of 15%, LAK's 20% and HSE06's 18%. r²SCAN's were 20 to 26% too small at three Ga, 43% at the one Zn, and up to 17% too large at three O. With semicore potentials, which we tried afterwards, its median miss was 18%. We found none at In or H, or in a film.", "series": "Quadrupole couplings: single H atoms in oxygen vacancies in amorphous In–Ga–Zn oxide (In:Ga:Zn = 1:3:6)", "cell": {"name": "cell 1, site 139", "atoms_with_no_defect": "In7 Ga21 Zn42 O84", "side_Å": 12.53, "film's_density_g/cm³": 5.44}, "charge": "+1", "hydrogen_is": "H on metal", "metals_about_the_vacant_site_in_the_perfect_film": "InGaZn", "atoms_within_4_Å_of_the_defect_or_described_below,_by_their_numbers_in_this_cell,_xyz_in_Å": "the vacant site: -0.41 -0.30 0.32; H 153: 0.00 0.00 0.00; Ga 9: 1.45 0.34 0.46; Zn 51: -1.01 -2.52 0.33; O 145: 0.37 -2.49 1.56; In 2: -2.61 0.05 1.78; O 125: -2.23 0.77 -1.49; O 142: 1.48 0.93 2.26; O 121: -2.67 -1.99 1.20; O 95: 2.86 -0.75 -0.02; O 119: 2.28 1.96 -0.11; O 104: -1.45 -0.59 3.37; O 87: -0.11 2.01 -2.55; Zn 37: -0.23 0.97 3.35; O 81: -1.80 1.94 2.34; Ga 16: -1.58 2.56 -1.52; In 6: -1.10 0.27 -3.26; O 132: -0.82 3.42 -0.05; O 106: -0.55 -1.70 -3.04; Zn 66: 0.00 -2.00 3.40; Zn 28: 1.31 2.90 -1.57; O 83: -1.93 -3.59 -0.95", "about_this_form": ["The film doesn't go back once this defect is undone, so its changes include a lasting rearrangement."], "nuclei": [{"nucleus": "²H of atom 153", "is": "an H on metal", "neighbours_(and_how_many_O_each_metal_has)": "Ga at 1.56 Å (3 O); nearest O at 2.79 and 2.86 Å", "C_Q_MHz": {"r²SCAN": 0.075, "LAK": 0.078, "HSE06": 0.076}, "η": {"r²SCAN": 0.02, "LAK": 0.01, "HSE06": 0.02}}, {"nucleus": "¹⁷O of atom 145", "is": "the most changed O within 4 Å", "neighbours_(and_how_many_O_each_metal_has)": "Zn at 1.85 Å (3 O), Zn at 1.90 Å (4 O), Zn at 1.94 Å (4 O)", "from_the_defect_Å": 2.64, "in_the_perfect_film": "Zn at 1.86 Å (4 O), Zn at 1.90 Å (4 O), Zn at 1.92 Å (4 O)", "moved_from_there_Å": 0.33, "in_the_perfect_film_in_r²SCAN": {"C_Q_MHz": 4.51, "η": 0.53}, "C_Q_MHz": {"r²SCAN": 3.96, "LAK": 3.74, "HSE06": 4.05}, "η": {"r²SCAN": 0.8, "LAK": 0.84, "HSE06": 0.78}}, {"nucleus": "⁷¹Ga of atom 9", "is": "the nearest metal to an H on metal", "neighbours": "O at 1.84, 1.90 and 1.91 Å; H at 1.56 Å; nearest metal Zn at 2.91 Å", "from_the_defect_Å": 1.56, "in_the_perfect_film": "O at 1.83, 1.84, 1.89 and 1.92 Å; nearest metal Zn at 2.96 Å", "moved_from_there_Å": 0.16, "in_the_perfect_film_in_r²SCAN": {"C_Q_MHz": 20.9, "η": 0.89}, "C_Q_MHz": {"r²SCAN": -28.3, "LAK": -27.9, "HSE06": -28.8}, "η": {"r²SCAN": 0.77, "LAK": 0.78, "HSE06": 0.77}}], "other_atoms_within_4_Å": {"columns": "the atom (and its neighbours), its distance from the defect in Å, C_Q in MHz in the perfect film in r²SCAN, the same here in r²SCAN, LAK and HSE06, and η here in r²SCAN", "rows": ["Zn 51 (3 O, was 4 O) 2.29 22.3 46.1 46.5 47.1 0.64", "In 2 (4 O, was 5 O) 2.66 -197 598 588 630 0.46", "O 125 (InGaZn) 2.78 4.53 3.84 3.65 3.99 0.94", "O 142 (Ga2Zn2) 2.86 -2.02 -1.90 -1.77 -2.06 0.57", "O 121 (InGaZn2) 2.95 -3.76 -4.05 -3.96 -4.18 0.94", "O 95 (Ga2Zn) 2.95 5.14 5.14 4.85 5.32 0.47", "O 119 (GaZn3) 3.01 -2.56 -1.55 -1.56 -1.57 0.44", "O 104 (InZn3) 3.24 -1.93 2.24 2.10 2.33 0.76", "O 87 (InGaZn) 3.25 4.05 4.27 3.94 4.47 0.75", "Zn 37 (5 O) 3.29 22.8 13.3 13.6 13.7 0.98", "O 81 (In2GaZn) 3.32 5.38 4.37 4.00 4.63 0.25", "Ga 16 (4 O) 3.37 12.4 10.5 10.7 10.6 0.70", "In 6 (5 O) 3.45 240 230 226 244 0.37", "O 132 (Ga2Zn) 3.51 4.99 5.08 4.70 5.29 0.45", "O 106 (InGaZn) 3.53 5.11 5.19 4.81 5.40 0.43", "Zn 66 (4 O) 3.54 23.8 22.2 22.6 22.4 0.31", "Zn 28 (4 O) 3.55 -14.7 -14.6 -14.7 -15.4 0.74", "O 83 (GaZn3) 3.84 -1.27 -1.24 -1.28 -1.19 0.81"]}, "run_times": ["r²SCAN ground state, with core levels and field gradients, in VASP, 2 runs (154 atoms): 332 to 414 s each on 16 vCPUs (Intel Xeon).", "LAK ground state, with core levels and field gradients, in VASP (154 atoms): 834 s on 16 vCPUs (AMD EPYC).", "HSE06 ground state, with core levels and field gradients, in VASP (154 atoms): 2,718 s on 16 vCPUs (AMD EPYC)."]}